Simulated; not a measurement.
{"film": "amorphous In–Zn oxide (In:Zn = 1:2)", "defect": "an added O₂ molecule", "method": "Plane-wave PAW DFT in our DFT code, at the one k-point (¼, ¼, ¼) and at the film's own fixed lattice. r²SCAN found the structures, with the middle of a smooth cutoff at 330 eV in the searches and then at 540 eV. HSE06, DD-PBE0 and HISS are single points at those structures, at 510 eV. DD-PBE0 has 1/ε∞ = 0.249 of exact exchange, by the film's calculated ε∞, and HISS is a double range-separated hybrid. An even number of electrons was relaxed without spin, and then tested for a lower magnetic state in r²SCAN, but not in the hybrids. \"HSE06, relaxed\" is no single point, but has each structure converged again in HSE06. At each charge DFT relaxed starting structures about the site. Where a first round of those gave a form of the wanted sort, with an even number of electrons, a learned potential proposed more. The lowest form of that sort was taken, which needn't be the lowest in the cell. Where hops were searched, it then settled, step by step, into any lower minimum that it reaches with its charge kept, either over less than 0.2 eV or, if that minimum is no hop away, by a way no higher than its lowest hop. The film wasn't annealed about it. The two added O stay bonded: as a molecule at 0, a superoxide at −1 and a peroxide at −2. Unlike other even forms, the molecule was relaxed with spin, as a triplet, and has to keep at least 1.4 of its spin of 2 on its own atoms. Two separate added O may lie lower, and so may the charge −4, as two oxide ions. The first starts lay within about 3.5 Å of the chosen O, and were followed wherever they relaxed to. No dispersion correction was added, which would lower a molecule's energy in the film. Its turning and rattling are treated as harmonic vibrations, which is crude in a wide void. A formation energy has the Fermi level at the same method's conduction edge, counts O from ½O₂ at rest, and has Kumagai and Oba's correction for a charge's images. A level (q/q′) is the Fermi level at which those charges' lowest forms tie. Unless they say otherwise, levels are counted from the same method's conduction edge in the perfect cell, with its atoms at rest, so a positive one is in the band. The valence edge is that cell's highest filled level, and a level under it means that the holes would rather be in the band. Two charges' forms may lie at different places, and what is calculated from both then includes the energy of that move. A site that has no such form, as one that traps nothing, has no value. Two sites that lead to one form count once. Each quantity is over the sites that have it in all the methods shown, if there are at least four, and a method that lacks over a fifth of its sites isn't shown. Any groups are by the metals about the defect's anion, or for a level or a filling about the O that was taken out.", "film's_making": "The film is modelled by 7 cubic, periodic and stoichiometric cells of 156 atoms, with no surface and no hydrogen of their own. A learned potential cooled each from a melt, at 10 K/ps from 1,900 to 700 K, at no pressure. 1 more of this film's cells was dropped for beginning to crystallise. r²SCAN relaxed the cells to zero pressure, though a cube keeps a shear stress of about 1 GPa, and aged them: it put a vacancy (neutral, and +2) or a proton at each O, or a hydride beside each metal atom, relaxed, undid that and relaxed again, and kept any form that was over 0.04 eV lower with no O–O or metal–metal bond. A wider search can still find lower ones. A sputtered or ALD film isn't made so, and its structure may differ.", "known_errors": {"levels": "At 30 sites of ten such defects in three compositions, r²SCAN's search was repeated with up to twice the starts and other random shakes. Of their 55 forms, 51 kept their energy within 0.05 eV. The other four differed by 0.3 to 0.5 eV (20 to 35% of r²SCAN's mean gap), two each way, so a search can miss a lower form. In cells four times as large, relaxed again in r²SCAN at the lower cutoff and with no new search, 55 formation energies moved by 0.13 eV, and 39 levels by 0.12 (root mean squares; both about 9% of that gap). Those of charged added O, of two holes and of two trapped electrons moved by up to 0.5. At the same structures, 16 r²SCAN levels differed in VASP by 0.04 eV, and 47 formation energies by 0.08 (root mean squares; 3 and 6% of that gap). From each method's conduction edge, 27 two-electron levels of added O, and of N, F or Cl in an O's place, lay on average 0.60 eV higher in r²SCAN than in the RPA with G₀W₀'s edge, and 0.42 higher in HSE06 (20 and 14% of G₀W₀'s gap). DD-PBE0's and HISS's differed from the RPA's by 2 and 4% of it (root mean squares)."}, "lab_check": {"levels": "No energy or level of this defect in an amorphous film was compared with a measurement, so those and their trends with composition are unchecked. We found no sound measured energy of a peroxide of In, Ga or Zn. In crystals, the enthalpies of making Li₂O₂, SrO₂ and BaO₂ from their metals' oxides and O₂ were compared with measured ones, at 298 K and with r²SCAN's harmonic modes. HSE06's were too high by 0.29 eV for each added O (a root mean square; 49% of their size), which misses our bar of 0.2 eV, DD-PBE0's by 49%, HISS's by 41% and r²SCAN's by 27%. HSE06's changes between metals were off by 17% of the measured changes, within our bar of 50%. HSE06's gap of amorphous InGaZnO₄ is 21% under measured ones, and DD-PBE0's and HISS's are 8 to 9% over."}, "density_g/cm³": 6.17, "sites": "7 in 7 cells, each an O that was chosen beside its cell's widest void", "of_which_are_in_a_lower_form_of_their_cell,_to_which_the_defect_led,_and_needn't_be_typical": 1, "of_which_had_their_hops_searched,_and_so_could_settle_lower": 7, "mean_gap_eV": {"r²SCAN": 0.94, "HSE06": 2.04, "DD-PBE0": 2.72, "HISS": 2.94, "HSE06, relaxed": 2.11}, "sites_with_a_form_from_r²SCAN's_search,_by_charge": {"0": 7, "−1": 7, "−2": 7}, "sites_with_both_even_charges,_by_the_stablest_at_the_conduction_edge": {"r²SCAN": {"−2": 5, "−1": 2}, "HSE06": {"−2": 6, "−1": 1}, "DD-PBE0": {"−2": 7}, "HISS": {"−2": 7}, "HSE06, relaxed": {"−2": 7}}, "the level (0/−2) from the conduction edge, in eV": {"sites": 7, "mean": {"r²SCAN": -0.36, "HSE06": -0.63, "DD-PBE0": -0.93, "HISS": -1.15, "HSE06, relaxed": -0.64}, "standard_deviation": {"r²SCAN": 0.2, "HSE06": 0.22, "DD-PBE0": 0.22, "HISS": 0.26, "HSE06, relaxed": 0.21}, "least": {"r²SCAN": -0.72, "HSE06": -1.07, "DD-PBE0": -1.37, "HISS": -1.68, "HSE06, relaxed": -1.06}, "most": {"r²SCAN": -0.15, "HSE06": -0.46, "DD-PBE0": -0.76, "HISS": -0.95, "HSE06, relaxed": -0.46}}, "the level (0/−1) from the conduction edge, in eV": {"sites": 7, "mean": {"r²SCAN": -0.56, "HSE06": -0.89, "DD-PBE0": -1.2, "HISS": -1.48, "HSE06, relaxed": -0.89}, "standard_deviation": {"r²SCAN": 0.31, "HSE06": 0.37, "DD-PBE0": 0.37, "HISS": 0.52, "HSE06, relaxed": 0.36}, "least": {"r²SCAN": -1.2, "HSE06": -1.64, "DD-PBE0": -1.94, "HISS": -2.54, "HSE06, relaxed": -1.65}, "most": {"r²SCAN": -0.22, "HSE06": -0.54, "DD-PBE0": -0.84, "HISS": -0.92, "HSE06, relaxed": -0.58}}, "the level (−1/−2) from the conduction edge, in eV": {"sites": 7, "mean": {"r²SCAN": -0.15, "HSE06": -0.37, "DD-PBE0": -0.67, "HISS": -0.81, "HSE06, relaxed": -0.38}, "standard_deviation": {"r²SCAN": 0.27, "HSE06": 0.29, "DD-PBE0": 0.29, "HISS": 0.31, "HSE06, relaxed": 0.29}, "least": {"r²SCAN": -0.51, "HSE06": -0.72, "DD-PBE0": -1.02, "HISS": -1.3, "HSE06, relaxed": -0.73}, "most": {"r²SCAN": 0.23, "HSE06": 0.02, "DD-PBE0": -0.28, "HISS": -0.5, "HSE06, relaxed": 0.0}}, "the correlation energy U, which is the second electron's level less the first's, in eV": {"sites": 7, "mean": {"r²SCAN": 0.41, "HSE06": 0.52, "DD-PBE0": 0.52, "HISS": 0.67, "HSE06, relaxed": 0.51}, "standard_deviation": {"r²SCAN": 0.42, "HSE06": 0.5, "DD-PBE0": 0.5, "HISS": 0.68, "HSE06, relaxed": 0.49}, "least": {"r²SCAN": -0.13, "HSE06": -0.18, "DD-PBE0": -0.18, "HISS": -0.22, "HSE06, relaxed": -0.15}, "most": {"r²SCAN": 0.97, "HSE06": 1.15, "DD-PBE0": 1.15, "HISS": 1.73, "HSE06, relaxed": 1.17}}, "the formation energy at charge 0, in eV": {"sites": 7, "mean": {"r²SCAN": 0.93, "HSE06": 1.53, "DD-PBE0": 1.52, "HISS": 1.5, "HSE06, relaxed": 1.48}, "standard_deviation": {"r²SCAN": 0.44, "HSE06": 0.52, "DD-PBE0": 0.52, "HISS": 0.63, "HSE06, relaxed": 0.5}, "least": {"r²SCAN": 0.37, "HSE06": 0.84, "DD-PBE0": 0.83, "HISS": 0.77, "HSE06, relaxed": 0.83}, "most": {"r²SCAN": 1.75, "HSE06": 2.52, "DD-PBE0": 2.51, "HISS": 2.79, "HSE06, relaxed": 2.44}}, "the formation energy at charge −1, in eV": {"sites": 7, "mean": {"r²SCAN": 0.37, "HSE06": 0.64, "DD-PBE0": 0.32, "HISS": 0.02, "HSE06, relaxed": 0.59}, "standard_deviation": {"r²SCAN": 0.31, "HSE06": 0.3, "DD-PBE0": 0.3, "HISS": 0.29, "HSE06, relaxed": 0.3}, "least": {"r²SCAN": -0.1, "HSE06": 0.19, "DD-PBE0": -0.14, "HISS": -0.39, "HSE06, relaxed": 0.14}, "most": {"r²SCAN": 0.75, "HSE06": 1.0, "DD-PBE0": 0.68, "HISS": 0.35, "HSE06, relaxed": 0.96}}, "the formation energy at charge −2, in eV": {"sites": 7, "mean": {"r²SCAN": 0.22, "HSE06": 0.27, "DD-PBE0": -0.35, "HISS": -0.79, "HSE06, relaxed": 0.21}, "standard_deviation": {"r²SCAN": 0.31, "HSE06": 0.28, "DD-PBE0": 0.28, "HISS": 0.24, "HSE06, relaxed": 0.28}, "least": {"r²SCAN": -0.25, "HSE06": -0.19, "DD-PBE0": -0.81, "HISS": -1.15, "HSE06, relaxed": -0.26}, "most": {"r²SCAN": 0.54, "HSE06": 0.61, "DD-PBE0": -0.02, "HISS": -0.47, "HSE06, relaxed": 0.54}}}